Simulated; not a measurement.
{"material": "amorphous SiO₂/largely crystalline HfO₂ with an oxide layer of 50% Ga and 50% V", "family": "dipole layers between amorphous silica and largely crystalline hafnia", "design": {"dopant": "V", "codopant": "Ga", "share": 50}, "added_cations_1e14_per_cm2": {"Ga": 3.63, "V": 3.63}, "method": "Learned potentials made this structure. NEP89 quenched the two films, and PET-MAD relaxed them, and then, with every mass set to 25 u, melted the middle of the stack at 5000 K, held it at 3200 K for 4.5 ps, cooled it to 1400 K in 9 ps and then to 100 K, and relaxed it. r²SCAN at 500 eV (PAW, Γ point, dipole correction) then relaxed it for up to 12 steps, towards 0.12 eV/Å. Atoms tagged 0 stayed where the potentials put them, and those tagged 2 moved as one body. The undoped stacks' and crystalline oxides' values were calculated beforehand in the DFT code, with the same PAW files. A threshold shift is the vacuum step of a blank, which is the same stack with a layer of HfO₂, less this stack's.", "check_against_measurements": "This method missed its check: for six elements, differences between mean shifts were 0.32 V off, where 0.25 was allowed and predicting no change gives 0.44. That supports a large change's direction, and not its size. The other quantities are unchecked. No measured shift was compared for Ga. No measured shift was compared for V.", "limits": "There is no silicon channel, gate metal or fixed charge, and the layer was put at the interface by hand. The potentials have no explicit long-range electrostatics. PET-MAD's energies favour large dipoles more than r²SCAN's do, so it probably exaggerates differences between layers. The slab's free faces can set its gap. The melt's height is fixed by an assumed volume for each oxide, which the added thickness mostly repeats.", "note": "This is one small glass. Its step scatters from glass to glass by 0.6 to 1.2 V, depending on the layer, so only the mean of many is a prediction. A state's shares are as the DFT code divides it among the atoms, and another division would give other shares.", "zero_of_the_shifts": "The blank only adds HfO₂ to HfO₂, which should shift nothing, yet its vacuum step lies 0.26 ± 0.05 V from that of the stack with no layer, for an unknown cause. So the zero of these shifts is unsure by about that much, and those from the blank were mostly more negative than the measured ones. This layer's mean shift is negative from the blank and positive from the stack with no layer, so the calculation doesn't show which way it moves a threshold.", "threshold_shift_of_all_cells_V": {"mean": -0.063, "standard_error": 0.073, "cells": 124, "mean_from_the_stack_with_no_layer": 0.216}, "r2SCAN": {"vacuum_step_hafnia_less_silica_eV": -1.548, "slab_gap_eV": 2.455, "highest_filled_state_shares": {"O": 0.95, "Si": 0.01, "Hf": 0.02, "V": 0.01, "Ga": 0.01}, "lowest_empty_state_shares": {"O": 0.27, "Si": 0.01, "Hf": 0.02, "V": 0.7, "Ga": 0.0}, "threshold_shift_V": -0.06, "largest_force_left_eV_per_angstrom": 0.109, "dopants": {"Ga": {"effective_coordination_number": 4.38, "oxygen_bond_angstrom": 1.867, "share_of_its_oxygens_on_Si": 0.12, "share_of_its_oxygens_on_Hf": 0.76}, "V": {"effective_coordination_number": 3.9, "oxygen_bond_angstrom": 1.736, "share_of_its_oxygens_on_Si": 0.29, "share_of_its_oxygens_on_Hf": 0.47}}, "Si_O_Si_bridges": 43, "oxygens_on_one_Si": 10, "O_O_bonds": 0}, "structure_from_the_learned_potentials": {"cell_angstrom": [10.5, 10.5, 29.0], "elements": "O O O Si O Si O Si O O O Si Si O Si O Si O O Si O O O Si Si O O O Si Si O Si O Si O Si O Si O Si O O Si O Si O O O O Si O O O O O O O O O O Si O Si O Si O O O O O Si O Hf Hf O Hf O O O O O O Hf O Hf Hf O Hf O Hf O O O O O Hf Hf Hf O O Hf O Hf O O O O Hf Hf O O O Hf O O O Hf O O Hf O O O Hf O O O O O O Hf O Hf O O O Hf O O Hf O O Hf O O V O O V O O Ga O O Ga O O Ga O O V O O O V O Ga O", "tags": "111010011010001111101001000000111001010101100100101101010011110010001110222112122122121111221112111212121121212122121122212221212111212212121221111111111111111111111111", "positions_angstrom": [[2.315, 5.974, 9.777], [1.985, 3.674, 10.793], [4.747, 0.11, 9.799], [3.048, 6.274, 8.418], [5.031, 5.363, 15.116], [3.704, 4.766, 5.953], [3.866, 1.414, 7.463], [3.751, 9.813, 10.851], [0.191, 0.313, 12.73], [5.513, 8.206, 5.338], [6.748, 4.064, 13.733], [8.765, 9.824, 6.271], [5.03, 0.634, 8.28], [2.208, 0.648, 5.514], [4.247, 0.641, 13.634], [4.657, 9.724, 14.246], [5.663, 7.296, 8.996], [5.632, 6.314, 12.77], [8.222, 4.126, 10.007], [8.962, 6.721, 6.462], [3.307, 5.761, 12.031], [8.94, 5.704, 7.742], [10.147, 10.12, 5.426], [10.229, 9.805, 11.506], [7.987, 1.631, 8.257], [7.657, 6.452, 5.491], [0.04, 3.918, 8.899], [5.44, 9.821, 7.388], [5.764, 9.775, 5.781], [8.961, 4.293, 8.538], [3.566, 0.267, 12.177], [4.593, 6.691, 11.607], [1.331, 1.613, 9.172], [3.611, 1.467, 5.863], [2.461, 5.691, 5.35], [10.153, 6.952, 12.256], [8.666, 0.412, 7.46], [8.586, 2.734, 10.851], [1.766, 6.825, 7.597], [1.248, 10.472, 9.055], [6.324, 6.992, 7.535], [7.372, 6.464, 14.715], [2.037, 5.258, 11.165], [6.371, 1.542, 8.33], [6.106, 6.777, 5.93], [7.706, 2.395, 12.129], [8.414, 3.063, 7.608], [5.112, 5.533, 5.527], [4.133, 8.275, 11.333], [1.471, 6.856, 5.988], [6.693, 8.353, 9.697], [10.453, 10.126, 9.95], [4.819, 0.511, 5.186], [8.61, 9.75, 11.569], [8.879, 8.308, 6.867], [6.561, 8.599, 12.448], [3.632, 4.993, 7.573], [3.628, 3.132, 5.54], [1.358, 9.307, 14.778], [8.431, 1.529, 9.787], [6.869, 2.476, 13.521], [2.323, 6.473, 14.976], [1.202, 9.896, 5.933], [1.726, 8.403, 5.453], [6.209, 5.545, 14.066], [1.096, 9.805, 7.537], [4.09, 7.516, 8.616], [7.354, 10.024, 5.454], [10.18, 2.687, 11.166], [2.42, 9.759, 9.918], [0.78, 2.934, 9.98], [10.402, 6.494, 5.72], [4.016, 9.304, 23.38], [9.273, 9.299, 23.392], [5.162, 0.551, 23.814], [2.915, 9.29, 19.743], [4.602, 2.412, 18.19], [0.236, 2.299, 21.995], [2.19, 1.668, 17.714], [5.488, 5.803, 21.995], [5.159, 4.054, 23.809], [7.061, 9.402, 15.863], [4.012, 5.8, 23.379], [8.018, 2.299, 21.809], [8.276, 2.159, 19.667], [1.354, 0.551, 22.277], [9.02, 4.069, 20.092], [0.519, 7.451, 18.303], [1.588, 3.98, 19.97], [5.845, 7.338, 18.415], [0.239, 9.301, 21.997], [8.014, 5.802, 21.808], [1.609, 0.636, 20.092], [4.051, 4.041, 20.005], [6.617, 5.569, 19.239], [1.348, 7.55, 22.273], [3.612, 5.886, 16.268], [3.11, 2.266, 19.674], [7.026, 7.69, 20.213], [2.722, 0.556, 23.753], [0.33, 0.523, 18.369], [10.416, 7.545, 23.807], [3.1, 5.825, 19.658], [5.158, 7.551, 23.81], [5.427, 1.732, 13.347], [6.876, 0.592, 20.194], [7.977, 0.551, 23.77], [8.334, 7.749, 15.772], [4.013, 2.3, 23.382], [3.357, 3.631, 16.332], [2.761, 5.797, 21.79], [4.554, 5.577, 18.122], [1.35, 4.049, 22.275], [2.767, 9.312, 21.792], [10.03, 5.646, 18.411], [5.494, 9.304, 22.0], [8.454, 6.078, 19.726], [4.169, 7.674, 19.647], [2.719, 4.052, 23.748], [9.27, 2.296, 23.392], [0.234, 5.798, 21.992], [7.746, 7.184, 17.578], [7.973, 7.552, 23.765], [6.604, 4.052, 22.291], [10.415, 4.048, 23.81], [6.555, 3.276, 19.936], [2.766, 2.299, 21.791], [2.107, 6.189, 17.916], [2.719, 7.553, 23.742], [9.466, 0.467, 19.924], [8.089, 9.407, 19.567], [4.722, 0.441, 16.833], [9.268, 5.797, 23.391], [1.566, 9.294, 18.205], [7.972, 4.05, 23.765], [8.022, 9.309, 21.809], [8.221, 0.549, 16.202], [10.42, 0.548, 23.812], [1.667, 7.482, 20.159], [6.608, 0.552, 22.294], [4.133, 0.41, 19.671], [5.493, 2.301, 22.001], [6.603, 7.552, 22.292], [4.685, 7.748, 16.679], [0.39, 8.355, 11.843], [7.573, 8.382, 11.275], [9.209, 9.509, 14.678], [9.532, 7.863, 19.662], [3.495, 1.982, 16.551], [6.512, 3.849, 17.267], [8.678, 6.983, 11.553], [5.674, 0.643, 18.519], [5.4, 6.221, 10.232], [0.612, 5.728, 11.794], [5.166, 9.367, 15.917], [9.989, 6.971, 13.867], [6.315, 9.345, 18.438], [0.9, 7.468, 14.915], [9.262, 9.839, 17.697], [7.406, 1.365, 17.847], [0.123, 10.39, 14.475], [10.357, 0.956, 15.845], [3.305, 1.386, 14.854], [10.006, 2.407, 18.303], [5.704, 4.058, 18.616], [10.307, 7.541, 16.406], [0.04, 4.01, 19.01], [7.654, 1.733, 14.729]]}, "structure_after_r2SCAN": {"cell_angstrom": [10.5, 10.5, 29.0], "elements": "O O O Si O Si O Si O O O Si Si O Si O Si O O Si O O O Si Si O O O Si Si O Si O Si O Si O Si O Si O O Si O Si O O O O Si O O O O O O O O O O Si O Si O Si O O O O O Si O Hf Hf O Hf O O O O O O Hf O Hf Hf O Hf O Hf O O O O O Hf Hf Hf O O Hf O Hf O O O O Hf Hf O O O Hf O O O Hf O O Hf O O O Hf O O O O O O Hf O Hf O O O Hf O O Hf O O Hf O O V O O V O O Ga O O Ga O O Ga O O V O O O V O Ga O", "tags": "111010011010001111101001000000111001010101100100101101010011110010001110222112122122121111221112111212121121212122121122212221212111212212121221111111111111111111111111", "positions_angstrom": [[2.312, 5.991, 9.776], [2.01, 3.651, 10.742], [4.735, 0.081, 9.78], [3.048, 6.274, 8.418], [5.045, 5.247, 15.002], [3.704, 4.766, 5.953], [3.866, 1.414, 7.463], [3.736, 9.755, 10.798], [0.238, 0.265, 12.638], [5.513, 8.206, 5.338], [6.727, 3.957, 13.607], [8.765, 9.824, 6.271], [5.03, 0.634, 8.28], [2.208, 0.648, 5.514], [4.234, 0.523, 13.548], [4.648, 9.593, 14.118], [5.656, 7.278, 8.983], [5.665, 6.26, 12.69], [8.229, 4.108, 10.009], [8.962, 6.721, 6.462], [3.323, 5.707, 12.005], [8.94, 5.704, 7.742], [10.147, 10.12, 5.426], [10.232, 9.746, 11.448], [7.987, 1.631, 8.257], [7.657, 6.452, 5.491], [0.04, 3.918, 8.899], [5.44, 9.821, 7.388], [5.764, 9.775, 5.781], [8.961, 4.293, 8.538], [3.518, 0.2, 12.112], [4.596, 6.64, 11.56], [1.321, 1.588, 9.172], [3.611, 1.467, 5.863], [2.461, 5.691, 5.35], [10.139, 6.895, 12.177], [8.666, 0.412, 7.46], [8.605, 2.709, 10.834], [1.766, 6.825, 7.597], [1.242, 10.452, 9.04], [6.324, 6.992, 7.535], [7.405, 6.324, 14.606], [2.049, 5.223, 11.138], [6.371, 1.542, 8.33], [6.106, 6.777, 5.93], [7.708, 2.276, 12.068], [8.414, 3.063, 7.608], [5.112, 5.533, 5.527], [4.14, 8.225, 11.295], [1.471, 6.856, 5.988], [6.662, 8.345, 9.697], [10.438, 10.078, 9.902], [4.819, 0.511, 5.186], [8.614, 9.696, 11.548], [8.879, 8.308, 6.867], [6.592, 8.531, 12.458], [3.632, 4.993, 7.573], [3.628, 3.132, 5.54], [1.398, 9.216, 14.685], [8.479, 1.512, 9.763], [6.852, 2.368, 13.436], [2.339, 6.381, 14.797], [1.202, 9.896, 5.933], [1.726, 8.403, 5.453], [6.225, 5.439, 13.961], [1.096, 9.805, 7.537], [4.09, 7.516, 8.616], [7.354, 10.024, 5.454], [10.195, 2.687, 11.164], [2.406, 9.703, 9.878], [0.782, 2.918, 9.964], [10.402, 6.494, 5.72], [4.009, 9.127, 23.191], [9.266, 9.122, 23.203], [5.156, 0.374, 23.625], [2.935, 9.12, 19.565], [4.609, 2.274, 18.011], [0.23, 2.122, 21.806], [2.182, 1.524, 17.562], [5.482, 5.626, 21.806], [5.152, 3.877, 23.62], [7.083, 9.259, 15.69], [4.005, 5.624, 23.19], [8.012, 2.122, 21.62], [8.276, 1.994, 19.489], [1.347, 0.374, 22.088], [9.015, 3.909, 19.891], [0.53, 7.286, 18.161], [1.575, 3.805, 19.776], [5.841, 7.167, 18.233], [0.233, 9.124, 21.808], [8.007, 5.626, 21.619], [1.612, 0.465, 19.922], [4.05, 3.877, 19.842], [6.593, 5.404, 19.093], [1.342, 7.373, 22.084], [3.582, 5.734, 16.103], [3.107, 2.113, 19.502], [7.021, 7.525, 20.023], [2.716, 0.379, 23.564], [0.338, 0.353, 18.219], [10.409, 7.369, 23.618], [3.112, 5.648, 19.483], [5.152, 7.375, 23.622], [5.424, 1.605, 13.286], [6.866, 0.422, 20.013], [7.97, 0.375, 23.582], [8.377, 7.628, 15.619], [4.007, 2.124, 23.193], [3.342, 3.488, 16.171], [2.755, 5.621, 21.602], [4.565, 5.396, 17.936], [1.343, 3.872, 22.086], [2.761, 9.135, 21.603], [10.034, 5.485, 18.221], [5.487, 9.127, 21.811], [8.444, 5.908, 19.526], [4.174, 7.5, 19.472], [2.712, 3.876, 23.559], [9.264, 2.12, 23.203], [0.227, 5.621, 21.803], [7.766, 7.041, 17.42], [7.967, 7.375, 23.576], [6.597, 3.875, 22.102], [10.409, 3.871, 23.621], [6.549, 3.098, 19.748], [2.76, 2.122, 21.602], [2.113, 6.015, 17.746], [2.713, 7.376, 23.554], [9.456, 0.294, 19.754], [8.086, 9.233, 19.373], [4.713, 0.307, 16.668], [9.261, 5.62, 23.202], [1.578, 9.128, 18.045], [7.966, 3.874, 23.576], [8.016, 9.132, 21.62], [8.243, 0.414, 16.046], [10.413, 0.371, 23.623], [1.678, 7.308, 19.98], [6.602, 0.376, 22.106], [4.129, 0.25, 19.486], [5.486, 2.124, 21.812], [6.597, 7.375, 22.103], [4.658, 7.611, 16.533], [0.386, 8.295, 11.784], [7.567, 8.341, 11.247], [9.26, 9.426, 14.552], [9.53, 7.693, 19.495], [3.494, 1.839, 16.41], [6.563, 3.704, 17.093], [8.67, 6.938, 11.469], [5.676, 0.48, 18.349], [5.397, 6.168, 10.182], [0.611, 5.675, 11.746], [5.193, 9.221, 15.774], [9.965, 6.907, 13.787], [6.294, 9.18, 18.25], [0.925, 7.391, 14.784], [9.262, 9.682, 17.526], [7.397, 1.204, 17.687], [0.177, 10.318, 14.37], [10.37, 0.875, 15.719], [3.262, 1.251, 14.725], [10.0, 2.227, 18.138], [5.716, 3.891, 18.422], [10.343, 7.437, 16.272], [0.036, 3.844, 18.799], [7.64, 1.639, 14.646]]}, "run_times": ["melt and quench of 2 cells with the learned potential PET-MAD, 64 runs (168 atoms): 2,579 to 6,578 s each on 4 vCPUs (AMD EPYC, Intel Xeon).", "r²SCAN relaxation, 128 runs (168 atoms): 126 to 1,663 s each on 16 vCPUs (AMD EPYC, Intel Xeon).", "HSE06 single point, 4 runs (168 atoms): 616 to 1,709 s each on 16 vCPUs (AMD EPYC, Intel Xeon)."]}